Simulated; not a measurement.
{"formula": "Na2HgAuBr6", "space_group": "P1", "property": "Bader charges", "method": {"name": "r²SCAN+rVV10, with Bader's analysis of the density", "program": "our DFT code", "known_error": "In our tests on over 100 crystals, our DFT code's and VASP's mean charges of an element differed by 0.01 e in the median, and by about 0.3 e at most, in perchlorates, where our DFT code's match a calculation with all the electrons."}, "notes": ["Sites are numbered by element in the order of the structure's list, and are given only where an element's atoms differ by 0.05 e or more.", "A Bader charge is not an oxidation state: in a salt it's usually smaller, and in an alloy it also counts how the atoms share the space.", "Our own script averages the atoms' charges, and gives any maximum of the density on a bond between two like atoms of a non-metal or metalloid to those atoms.", "The values leave out spin–orbit coupling.", "The remaining notes are on the crystal's structure and ground state.", "Without a U, the gap in r²SCAN+rVV10 of a compound with moments on an open d shell can be several times too narrow.", "r²SCAN+rVV10 can choose the wrong magnetic order, or give one to a crystal that really has none."], "values": {"mean_charges_e": {"Na": 0.88, "Hg": 0.71, "Au": 0.47, "Br": -0.49}, "charges_of_unlike_sites_e": {"Br1": -0.52, "Br2": -0.49, "Br3": -0.47, "Br4": -0.5, "Br5": -0.5, "Br6": -0.46}, "mean_basin_volumes_Å3": {"Na": 9.7, "Hg": 23.0, "Au": 22.2, "Br": 37.9}}, "structure": {"cell": {"a": 6.877, "b": 7.128, "c": 7.522, "alpha": 68.42, "beta": 64.76, "gamma": 65.22}, "sites": [["Na", "1a", 0, 0, 0], ["Na", "1a", 0.4607, 0.5268, 0.5152], ["Hg", "1a", 0.1678, 0.1908, 0.4411], ["Au", "1a", 0.6562, 0.6813, 0.959], ["Br", "1a", 0.0158, 0.7868, 0.7247], ["Br", "1a", 0.2805, 0.603, 0.1908], ["Br", "1a", 0.391, 0.1076, 0.6697], ["Br", "1a", 0.5828, 0.9001, 0.2035], ["Br", "1a", 0.7414, 0.4171, 0.7578], ["Br", "1a", 0.9124, 0.2785, 0.2442]], "relaxed_in": "r²SCAN+rVV10", "starting_structure": "a calculated one from the Alexandria database"}, "ground_state": {"method": "r²SCAN+rVV10", "program": "our DFT code", "energy_above_hull_meV_per_atom": 63, "magnetic_order": "antiferromagnetic"}, "run_times": {"this_property": ["Our DFT code, r²SCAN+rVV10 single point with Bader charges (20 atoms, 72 k-points, spin-polarised): 2.0 min on 16 vCPUs (Intel Xeon)."]}}